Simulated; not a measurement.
{"material": "Ir(111) on La-ended La₂SiO₅(010) (X1 oxyorthosilicate structure)", "family": "metal films on oxides and halides", "design": {"metal": "Ir(111)", "substrate": "La2SiO5(010):La"}, "interface": "Ir(111) on La-ended La₂SiO₅(010) (X1 oxyorthosilicate structure)", "metal_structure": "fcc", "model": "A clean film on a clean face, at 0 K. It is strained to a common cell with at least six of its atoms to a layer, and never to a smaller one or a multiple of that, even where the two lattices match, so it usually meets the face at many different sites. The work of adhesion is the work to part them, or twice the metal's surface energy if that is less. The contact angle follows from it by the Young–Dupré equation.", "method": "r²SCAN+rVV10 with PAW at 450 eV, in the DFT code. The learned potential PET-MAD searched for the face's reconstruction and the film's placing, and DFT relaxed the lowest that it found, with the ceramic's lower half held and the film's outer layers rigid. There is no dipole correction. Each material's crystal and surface energy, and an insulator's band edges, were calculated once beforehand, and aren't among this design's timed runs.", "check_against_measurements": {"summary": "The work of adhesion was compared with published wetting, mostly read at second hand (Harding 1970, Ogino 1973, Li 1992, Gladkikh 2015, and others). Nearly all is of liquid drops, whose works were divided by 0.78, the median ratio of the liquids' measured tensions to the calculated surface energies. On 46 pairs, changes were 0.73 J/m² off, against 0.84 for predicting none, but changes of substrate alone were no better than predicting none, and Fe, Co and Ni on silica came out about 1 J/m² too low. So the least change is supported only for a change of metal. A single contact angle, fitted to all pairs, does better, at 0.60. Pairs that reacted in the laboratory were left out, though some are allowed here, such as Ti on MgO. The angle was not scored, and the height and the barrier are unchecked. Three pairs that were found later, on Y₂O₃ and BaTiO₃, were missed by 0.4 to 0.6 J/m², and leave those figures nearly as they are. Only 16 of the listed crystals were compared, so the rest are unchecked, as are films of Sb, Bi and compounds.", "properties": {"work of adhesion": {"bar": "missed, with an error in a change of 0.73 J/m² where at most 0.45 was allowed, and 73% of signs right where 80% were needed", "least_change_taken_as_resolved": "0.8 J/m²"}}, "failed": {"a work of adhesion's change between two substrates": "an error in a change of 0.68 J/m², against a bar of 0.45 and 0.60 for predicting no change"}}, "warnings": ["This face's ending names its highest atoms, or an ionic crystal's highest cation, which needn't make up its whole outer plane."], "work_of_adhesion_J_per_m2": 1.04, "work_to_part_J_per_m2": 1.04, "work_to_part_before_sides_relax_J_per_m2": 1.59, "work_to_part_by_PET_MAD_J_per_m2": 0.8, "given_back_as_sides_relax_J_per_m2": {"film": 0.24, "ceramic": 0.3}, "contact_angle_degrees": 130, "metal_surface_energy_J_per_m2": 2.91, "ceramic_surface_energy_mean_of_both_faces_J_per_m2": 1.41, "first_layer_above_highest_ceramic_atom_angstrom": 2.26, "first_layer_to_nearest_ceramic_atom": {"Ir–La": {"least_angstrom": 2.77, "mean_angstrom": 3.56, "film_atoms": 10, "film_atoms_near_the_least": 1, "near_means_within_angstrom": 0.35}, "Ir–O": {"least_angstrom": 2.03, "mean_angstrom": 3.2, "film_atoms": 10, "film_atoms_near_the_least": 2, "near_means_within_angstrom": 0.35}, "Ir–Si": {"least_angstrom": 4.81, "mean_angstrom": 5.62, "film_atoms": 10, "film_atoms_near_the_least": 2, "near_means_within_angstrom": 0.35}}, "in_the_top_angstrom_of_a_cell_of_the_bare_face": "2 La and 4 O", "area_angstrom2": 61.9, "film_principal_strains": [-0.0068, -0.0207], "angle_as_laid_between_film_shortest_in_plane_bond_and_face_shortest_repeat_degrees": 19.3, "k_mesh": [4, 3, 1], "electron_barrier_with_HSE06_edges_eV": 3.08, "ceramic_HSE06_gap_on_its_mesh_eV": 6.28, "barrier_range_over_the_middle_atoms_eV": 0.73, "barrier_definition": "The bulk's HSE06 conduction edge, lined up on the electrostatic potential at the slab's middle atoms, less the slab's r²SCAN+rVV10 Fermi level. The range is the span of those atoms' line-ups. That span is between single sites of a thin, relaxed slab, and isn't the mean's error. In 173 test designs the innermost atoms alone moved the mean by at most about 0.25 eV.", "bulk_HSE06_and_r2SCAN_edges_seconds_on_16_CPUs": 377, "crystals": ["La₂SiO₅ is indexed in P21/c, with a = 9.288 Å, b = 7.463 Å, c = 7.031 Å, β = 108.5°, as DFT relaxed it. It started from the Materials Project's entry mp-5152, which PET-MAD relaxed first."], "structure_relaxed_by_PET_MAD": {"cell_angstrom": [[7.031, 0.0, 0.0], [2.953, 8.806, 0.0], [0.0, 0.0, 34.629]], "elements": ["La", "O", "O", "La", "O", "O", "La", "O", "O", "La", "Si", "O", "O", "O", "O", "Si", "La", "O", "O", "La", "O", "O", "La", "O", "O", "La", "Si", "O", "O", "O", "O", "Si", "La", "O", "O", "La", "O", "O", "La", "O", "O", "La", "Si", "O", "O", "O", "O", "Si", "La", "O", "O", "La", "O", "O", "La", "O", "O", "La", "Si", "O", "O", "O", "O", "Si", "Ir", "Ir", "Ir", "Ir", "Ir", "Ir", "Ir", "Ir", "Ir", "Ir", "Ir", "Ir", "Ir", "Ir", "Ir", "Ir", "Ir", "Ir", "Ir", "Ir", "Ir", "Ir", "Ir", "Ir", "Ir", "Ir", "Ir", "Ir", "Ir", "Ir", "Ir", "Ir", "Ir", "Ir", "Ir", "Ir", "Ir", "Ir", "Ir", "Ir"], "positions_angstrom": [[3.354, 4.678, 19.802], [5.462, 5.633, 19.496], [1.23, 3.457, 20.009], [5.384, 7.863, 19.631], [4.175, 0.538, 18.728], [3.026, 7.287, 19.952], [8.926, 7.681, 17.913], [4.545, 3.217, 18.132], [2.111, 5.333, 17.922], [6.903, 4.323, 18.312], [4.432, 1.674, 17.62], [6.8, 6.837, 17.416], [4.346, 7.802, 17.295], [5.798, 1.218, 16.82], [3.263, 1.73, 16.447], [5.528, 7.017, 16.414], [3.044, 4.196, 16.093], [7.813, 3.356, 16.098], [5.132, 5.498, 15.968], [1.012, 0.967, 15.745], [9.278, 7.962, 15.123], [5.791, 7.95, 15.114], [4.506, 0.959, 14.364], [1.86, 5.435, 14.258], [4.341, 3.339, 14.208], [6.559, 4.313, 14.306], [9.075, 7.006, 13.841], [6.711, 1.795, 13.774], [2.152, 1.188, 13.516], [7.825, 7.574, 12.952], [3.276, 6.982, 12.757], [0.895, 1.774, 12.667], [3.38, 4.519, 12.341], [5.646, 5.406, 12.32], [8.11, 3.354, 12.268], [5.482, 7.832, 12.122], [4.041, 0.889, 11.376], [0.614, 0.857, 11.379], [9.002, 7.651, 10.564], [4.752, 3.325, 10.448], [2.148, 5.282, 10.501], [6.888, 4.609, 10.467], [4.402, 1.766, 10.079], [6.78, 7.083, 9.864], [4.339, 7.59, 10.015], [5.58, 0.983, 9.232], [3.207, 1.915, 8.947], [5.432, 7.104, 8.93], [3.194, 4.381, 8.369], [7.787, 3.578, 8.479], [5.388, 5.584, 8.367], [0.941, 1.282, 8.968], [2.572, 6.842, 8.183], [5.32, 8.224, 7.728], [4.588, 0.858, 6.802], [2.102, 5.086, 6.354], [4.977, 3.192, 6.811], [6.723, 4.484, 6.644], [2.289, 6.706, 6.583], [7.289, 0.803, 6.786], [2.617, 0.568, 5.5], [7.977, 7.459, 6.141], [3.69, 7.233, 5.8], [4.414, 8.622, 6.276], [7.329, 8.322, 22.508], [9.293, 10.106, 22.495], [8.808, 12.723, 22.532], [11.817, 9.238, 22.506], [11.26, 11.836, 21.956], [7.815, 5.726, 22.512], [13.767, 10.996, 22.512], [13.281, 13.628, 22.616], [9.809, 7.481, 21.985], [12.302, 6.58, 22.557], [6.822, 6.885, 24.727], [8.838, 8.619, 24.692], [8.299, 11.279, 24.715], [11.319, 7.758, 24.706], [10.812, 10.421, 24.69], [10.302, 13.03, 24.712], [13.331, 9.522, 24.721], [12.795, 12.146, 24.737], [9.326, 6.007, 24.731], [14.809, 13.921, 24.756], [6.33, 5.408, 26.916], [8.327, 7.169, 26.916], [7.807, 9.811, 26.916], [10.844, 6.289, 26.916], [10.324, 8.93, 26.916], [9.804, 11.572, 26.916], [12.841, 8.05, 26.916], [12.321, 10.692, 26.916], [11.8, 13.334, 26.916], [14.318, 12.453, 26.916], [7.315, 8.344, 29.129], [9.311, 10.105, 29.129], [8.791, 12.746, 29.129], [11.829, 9.224, 29.129], [11.308, 11.866, 29.129], [7.835, 5.702, 29.129], [13.825, 10.985, 29.129], [13.305, 13.627, 29.129], [9.832, 7.463, 29.129], [12.349, 6.582, 29.129]]}, "structure_relaxed_by_DFT": {"cell_angstrom": [[7.031, 0.0, 0.0], [2.953, 8.806, 0.0], [0.0, 0.0, 34.629]], "elements": ["La", "O", "O", "La", "O", "O", "La", "O", "O", "La", "Si", "O", "O", "O", "O", "Si", "La", "O", "O", "La", "O", "O", "La", "O", "O", "La", "Si", "O", "O", "O", "O", "Si", "La", "O", "O", "La", "O", "O", "La", "O", "O", "La", "Si", "O", "O", "O", "O", "Si", "La", "O", "O", "La", "O", "O", "La", "O", "O", "La", "Si", "O", "O", "O", "O", "Si", "Ir", "Ir", "Ir", "Ir", "Ir", "Ir", "Ir", "Ir", "Ir", "Ir", "Ir", "Ir", "Ir", "Ir", "Ir", "Ir", "Ir", "Ir", "Ir", "Ir", "Ir", "Ir", "Ir", "Ir", "Ir", "Ir", "Ir", "Ir", "Ir", "Ir", "Ir", "Ir", "Ir", "Ir", "Ir", "Ir", "Ir", "Ir", "Ir", "Ir"], "positions_angstrom": [[3.336, 4.671, 19.709], [5.468, 5.609, 19.484], [1.212, 3.457, 20.05], [5.371, 7.852, 19.535], [4.163, 0.55, 18.721], [3.007, 7.298, 19.962], [8.893, 7.685, 17.922], [4.535, 3.221, 18.087], [2.066, 5.336, 17.877], [6.892, 4.303, 18.279], [4.429, 1.669, 17.597], [6.758, 6.857, 17.418], [4.308, 7.784, 17.253], [5.805, 1.208, 16.824], [3.258, 1.708, 16.427], [5.508, 7.003, 16.379], [3.036, 4.173, 16.061], [7.805, 3.337, 16.098], [5.141, 5.468, 15.969], [0.997, 0.949, 15.722], [9.239, 7.958, 15.131], [5.769, 7.927, 15.076], [4.504, 0.948, 14.344], [1.845, 5.424, 14.26], [4.336, 3.335, 14.194], [6.56, 4.302, 14.284], [9.063, 6.999, 13.843], [6.707, 1.794, 13.772], [2.15, 1.184, 13.518], [7.82, 7.568, 12.944], [3.277, 6.978, 12.774], [0.895, 1.774, 12.667], [3.38, 4.519, 12.341], [5.646, 5.406, 12.32], [8.11, 3.354, 12.268], [5.482, 7.832, 12.122], [4.041, 0.889, 11.376], [0.614, 0.857, 11.379], [9.002, 7.651, 10.564], [4.752, 3.325, 10.448], [2.148, 5.282, 10.501], [6.888, 4.609, 10.467], [4.402, 1.766, 10.079], [6.78, 7.083, 9.864], [4.339, 7.59, 10.015], [5.58, 0.983, 9.232], [3.207, 1.915, 8.947], [5.432, 7.104, 8.93], [3.194, 4.381, 8.369], [7.787, 3.578, 8.479], [5.388, 5.584, 8.367], [0.941, 1.282, 8.968], [2.572, 6.842, 8.183], [5.32, 8.224, 7.728], [4.588, 0.858, 6.802], [2.102, 5.086, 6.354], [4.977, 3.192, 6.811], [6.723, 4.484, 6.644], [2.289, 6.706, 6.583], [7.289, 0.803, 6.786], [2.617, 0.568, 5.5], [7.977, 7.459, 6.141], [3.69, 7.233, 5.8], [4.414, 8.622, 6.276], [7.343, 8.356, 22.336], [9.322, 10.132, 22.342], [8.807, 12.752, 22.366], [11.854, 9.278, 22.347], [11.313, 11.897, 22.046], [7.843, 5.746, 22.365], [13.836, 10.992, 22.343], [13.323, 13.658, 22.468], [9.861, 7.474, 22.059], [12.372, 6.573, 22.386], [6.851, 6.901, 24.556], [8.861, 8.642, 24.515], [8.328, 11.293, 24.537], [11.353, 7.776, 24.521], [10.84, 10.432, 24.523], [10.331, 13.048, 24.526], [13.355, 9.531, 24.553], [12.826, 12.156, 24.554], [9.357, 6.029, 24.564], [14.839, 13.932, 24.598], [6.36, 5.42, 26.747], [8.357, 7.181, 26.747], [7.837, 9.823, 26.747], [10.874, 6.301, 26.747], [10.354, 8.942, 26.747], [9.833, 11.584, 26.747], [12.871, 8.062, 26.747], [12.351, 10.704, 26.747], [11.83, 13.345, 26.747], [14.347, 12.465, 26.747], [7.344, 8.355, 28.96], [9.341, 10.117, 28.96], [8.821, 12.758, 28.96], [11.858, 9.236, 28.96], [11.338, 11.878, 28.96], [7.865, 5.714, 28.96], [13.855, 10.997, 28.96], [13.335, 13.639, 28.96], [9.862, 7.475, 28.96], [12.379, 6.594, 28.96]]}, "notes_on_the_results": {"warnings": ["The ceramic's top, from which the height is taken, is at its highest O, and 0.28 Å above the bare face's. Of the atoms in its outer 1 Å, 2 of 4 O have risen by 0.23 to 0.29 Å and 1 of 4 O has sunk by 0.25 Å. The rest have kept their heights within 0.1 Å."]}, "run_times": ["search of a film's placings with PET-MAD (104 atoms): 106 s on 16 vCPUs (AMD EPYC).", "r²SCAN+rVV10 relaxation of a slab, 5 runs (40 to 104 atoms): 35 to 428 s each on 16 vCPUs (AMD EPYC).", "r²SCAN+rVV10 levels of a slab (104 atoms): 95 s on 16 vCPUs (AMD EPYC)."]}